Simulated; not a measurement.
{"formula": "La3MnGa5O14", "space_group": "P321", "property": "effective masses", "method": {"name": "r²SCAN+U without spin–orbit coupling or phonons, as the bare bands' conductivity masses, averaged over each edge's carriers at 300 K", "program": "The DFT code and BoltzTraP2 26.3.1"}, "notes": ["A carrier's mass is the harmonic mean over directions.", "The distance to the next band is the least at one k-point, among the states within 0.1 eV of the edge.", "The moments are held in their order, which a real crystal may have lost at 300 K. Another order, even of nearly the same energy, can halve or double a heavy mass.", "Values are capped at 50 mₑ. A heavier mass is only rough, and the interpolation's noise can make it far too light.", "These masses can depend strongly on the U, and with the same U two codes differed by a quarter in one of our tests. Real carriers in such a crystal may hop as small polarons, which are left out.", "The remaining notes are on the crystal's structure and ground state.", "In our tests on oxides, the gap in r²SCAN with a U missed measured ones by 0.5 eV on average, and was about as often too wide as too narrow.", "r²SCAN+U can choose the wrong magnetic order, or give one to a crystal that really has none."], "caution": "Some of these results are doubtful; see the notes after them.", "structure": {"cell": {"a": 8.22, "c": 5.08}, "sites": [["La", "3e", 0.4203, 0, 0], ["Mn", "1a", 0, 0, 0], ["Ga", "2d", "1/3", "2/3", 0.4688], ["Ga", "3f", 0.7631, 0, 0.5], ["O", "2d", "1/3", "2/3", 0.8233], ["O", "6g", 0.0773, 0.2122, 0.7702], ["O", "6g", 0.1487, 0.6942, 0.3055]], "relaxed_in": "r²SCAN+U (U = 1.7 eV on Mn)", "starting_structure": "a guess, made by putting other elements into another crystal's structure, and relaxing or resizing it with learned potentials"}, "values": {"electron_mass_mₑ": "over 50", "electron_masses_by_direction_mₑ": {"in the ab plane": "over 50", "along c": "over 50"}, "electron_density_of_states_mass_mₑ": 30, "effective_density_of_conduction_states_at_300_K_per_cm3": 4.1e+21, "distance_to_the_next_conduction_band_of_its_spin_eV": 0.0, "hole_mass_mₑ": 13, "hole_masses_by_direction_mₑ": {"in the ab plane": 12, "along c": 17}, "hole_density_of_states_mass_mₑ": 11, "effective_density_of_valence_states_at_300_K_per_cm3": 9.2e+20, "distance_to_the_next_valence_band_of_its_spin_eV": 0.0}, "ground_state": {"method": "r²SCAN+U", "program": "dft", "energy_above_hull_meV_per_atom": 0, "magnetic_order": "antiferromagnetic"}, "notes_on_the_results": {"notes": ["Electrons: 100 mₑ in the ab plane and 400 along c, with a harmonic mean of 140. Their density-of-states mass, with all bands and valleys, is 29.7 mₑ. Two bands of one spin meet at the edge.", "Two bands of one spin meet at the valence top.", "The magnetic cell is twice as large as the crystal's primitive cell. That folds the bands, so the next band can be the same one, brought from another wavevector."], "on_the_method": {"known_error": "We have no test on magnets or on bands as narrow as its electrons' and holes', whose masses depend strongly on the functional and the U, and whose real carriers often hop as small polarons."}}, "run_times": {"this_property": ["r²SCAN+U single point with band energies, 8 runs (46 atoms, 100 k-points, spin-polarised): from 38 s (bands at 4 k-points) to 5.8 min (bands at 160 k-points) on 16 vCPUs (AMD EPYC), summing to 23 min.", "BoltzTraP2, band interpolation and Boltzmann transport (46 atoms, 26 bands, 68 irreducible k-points): 8 s on 4 vCPUs (AMD EPYC).", "Together these used 6.1 vCPU-hours."]}}